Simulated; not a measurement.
{"formula": "C12H14Br2SiZr", "space_group": "C2/c", "property": "band gap", "method": {"name": "HSE06, without phonons or spin–orbit coupling, but for the values that name the coupling", "program": "dft", "known_error": ""}, "notes": ["Coordinates of k are in the reciprocal axes of the conventional cell."], "values": {"band_gap_eV": 3.52, "gap_type": "direct", "valence_top_at": "zone-boundary point k = (1, 0, 0)", "conduction_bottom_at": "zone-boundary point k = (1, 0, 0)", "least_direct_gap_eV": 3.52, "band_gap_with_spin_orbit_eV": 3.52}, "structure": {"cell": {"a": 13.484, "b": 10.039, "c": 10.999, "beta": 112.32}, "sites": [["Zr", "4e", 0, 0.1797, 0.25], ["Si", "4e", 0, 0.5142, 0.25], ["C", "8f", 0.0091, 0.3863, 0.1305], ["C", "8f", 0.0375, 0.1948, 0.4965], ["C", "8f", 0.0745, 0.1956, 0.0684], ["C", "8f", 0.0783, 0.3103, 0.4568], ["C", "8f", 0.1034, 0.3113, 0.1481], ["C", "8f", 0.1264, 0.3891, 0.8178], ["H", "8f", 0.0841, 0.1194, 0.5642], ["H", "8f", 0.1289, 0.1211, 0.0592], ["H", "8f", 0.1253, 0.3189, 0.8931], ["H", "8f", 0.1395, 0.3333, 0.7399], ["H", "8f", 0.1621, 0.3373, 0.4891], ["H", "8f", 0.1842, 0.3387, 0.211], ["H", "8f", 0.1946, 0.4559, 0.8624], ["Br", "8f", 0.1584, 0.0107, 0.3387]], "relaxed_in": "r²SCAN+rVV10", "starting_structure": "a measured one from the Crystallography Open Database"}, "ground_state": {"method": "r²SCAN+rVV10", "program": "dft", "energy_above_hull_meV_per_atom": 107, "band_gap_eV": 2.78, "magnetic_order": "none"}, "notes_on_the_results": {"notes": ["The valence bands are as high at Γ, to within 0.01 eV.", "Spin–orbit coupling doesn't change the gap in r²SCAN on this structure, and so is taken not to change HSE06's."]}, "run_times": {"this_property": ["HSE06 single point with band energies (60 atoms, 18 k-points, bands at 4 k-points): 37 s on 32 vCPUs (Intel Xeon).", "r²SCAN single point, 2 runs (60 atoms): 6 s (60 k-points) and 15 s (18 k-points) on 16 vCPUs (AMD EPYC).", "r²SCAN single point with band energies, 2 runs (60 atoms, 18 k-points): 5 s (bands at 10 k-points) and 10 s (bands at 51 k-points) on 16 vCPUs (AMD EPYC).", "r²SCAN+SOC single point with band energies (60 atoms, 18 k-points, with a search for the band edges over many further k-points): 19 s on 16 vCPUs (Intel Xeon).", "Together these used 34 vCPU-minutes.", "Of these, the runs added for a study of the band edges with spin–orbit coupling (methods run: r²SCAN, r²SCAN+SOC) used 15 vCPU-minutes.", "A calculation may also rest on runs that weren't added for it."]}}